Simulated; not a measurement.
{"formula": "AuIn4S3", "space_group": "Pmmn", "property": "optical response and colour of a metal", "method": {"name": "r²SCAN+rVV10", "program": "dft", "known_error": "In our tests on 21 metals, its reflectance near 633 nm missed the measured one by 4 percentage points in the median, but by 19 to 28 in copper, TiN and AuAl₂, and in an earlier test by 38 in VN."}, "notes": ["The spectrum is that of independent particles, without local fields or spin–orbit coupling. The free electrons' damping isn't calculated, but taken as 0.1 eV. The transitions between bands are smeared by 0.1 eV, and their lifetimes, which would smooth peaks and dips, are left out.", "A reflectance is a flat surface's at normal incidence, and the colour is that of its mirror reflection in daylight. They and ε are means over polarisations. The film is free-standing and has that mean ε, and the sunlight is AM1.5G. The sphere is far smaller than the wavelength, and a value for a range is a mean over photon energy.", "The lowest plasmon is taken as the first energy at which ε₁ rises through zero with an ε₂ under 2, or under 5 if that zero is sharp. The strongest peak of energy loss can lie far higher. Over 8 eV ε₁ often grazes zero, so the plasmon can be many eV wide, and another zero could have counted. Its energy hasn't been tested against measurement."], "values": {"unscreened_plasma_energy_of_free_electrons_eV": 2.48, "least_unscreened_plasma_energy_over_polarisations_eV": 1.01, "polarisation_of_plasmon_and_onset": "along a", "lowest_plasmon_eV": 13.99, "interband_onset_eV": null, "reflectance_percent": {"450 nm": 35, "550 nm": 36, "633 nm": 36, "650 nm": 35}, "permittivity_at_633_nm": {"ε1": 7.5, "ε2": 9.5}, "interband_ε2": {"0.5 eV": 26, "0.75 eV": 23, "1 eV": 22, "1.25 eV": 12, "1.5 eV": 8.3, "2 eV": 9.7, "3 eV": 9.2, "5 eV": 7.4}, "colour_CIELAB": {"L*": 67, "a*": -1, "b*": 0, "C*": 1}, "sunlight_absorbed_by_an_opaque_piece_percent": 57, "daylight_through_a_10_nm_film_percent": 37, "width_of_hyperbolic_range_eV": 0.01, "absorption_of_a_small_sphere_in_water_um2_per_um3": {"400 to 700 nm": 16, "700 to 1350 nm": 9.3}, "mean_interband_ε2_from_800_to_2500_nm": 18}, "structure": {"origin_choice": 2, "cell": {"a": 5.536, "b": 7.83, "c": 8.949}, "sites": [["Au", "2a", 0.25, 0.25, 0.096], ["In", "2a", 0.25, 0.25, 0.7995], ["In", "2b", 0.25, 0.75, 0.9258], ["In", "4e", 0.25, 0.0537, 0.3513], ["S", "2b", 0.25, 0.75, 0.2447], ["S", "4e", 0.25, 0.5127, 0.6306]], "relaxed_in": "r²SCAN+rVV10", "starting_structure": "a calculated one from the Alexandria database"}, "ground_state": {"method": "r²SCAN+rVV10", "program": "dft", "energy_above_hull_meV_per_atom": 122, "magnetic_order": "none"}, "notes_on_the_results": {"notes": ["The free electrons' plasma energy is 2.48 eV (3.3 along a, 2.6 along b and 1.0 along c). The plasmon is given for light polarised along a, where the crystal conducts best. That polarisation's ε₁ first rises through zero at 0.45 eV, but with an ε₂ of 50 that is too damped to count as a plasmon. The lowest zero that is sharp, or has little loss, is the plasmon at 13.99 eV.", "Up to 8 eV, the mean ε₂ of the transitions between bands has local peaks of 26 at 0.6 eV, 13 at 2.4 eV and 11 at 4.0 eV. For light polarised along a, the ε₂ of the transitions between bands is already over 1 at 0.3 eV, the lowest energy that is looked at, so no onset is given. A clear window, in which it stays under 1 just above the plasmon, is looked for only where the plasmon lies under 5 eV.", "At 633 nm, by axis, ε is 2.2 + 7.4i along a, 5.2 + 7.5i along b and 15 + 13i along c. Depending on the polarisation, it reflects 33% along a, 31% along b and 43% along c, a contrast of 12 points.", "The absorption of a small sphere of it in water has no strong, clear peak between 0.5 and 5 eV, but rises to 58 μm² per μm³ by 5 eV. The sphere's plasmon needs ε₁ near −3.5 and a small ε₂.", "From 3.97 eV to 7.10 eV, ε₁ is negative for one polarisation and positive for another, and that is the widest of several such stretches. But to count as hyperbolic it has to be larger in size than ε₂ in both, and no such range is 0.05 eV wide. Within that stretch it comes nearest at 5.16 eV, where ε is −1.7 + 8.0i along a, 2.5 + 6.8i along b and −0.23 + 6.5i along c.", "The remaining notes are on the crystal's structure and ground state.", "The crystal's relaxation began in space group Pmn2_1 with 16 atoms in the primitive cell, and ended within 0.03 Å of the higher symmetry of space group Pmmn."]}, "run_times": {"this_property": ["r²SCAN+rVV10 single point with independent-particle optics (16 atoms, 160 k-points, 80-point k-mesh for the optics, 199 bands, k·p interpolation between the k-points): 65 s on 16 vCPUs (AMD EPYC)."]}}